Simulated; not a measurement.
{"formula": "SnS", "space_group": "Cmcm", "property": "Seebeck coefficient against doping and temperature", "of": {"carriers": "holes"}, "method": {"name": "Boltzmann equation at a constant relaxation time, on HSE06's bands with spin–orbit coupling, as our own script fitted them to its levels and r²SCAN's", "program": "The DFT code and BoltzTraP2 26.3.1", "known_error": "In our tests on 16 doped crystals with gaps under 1 eV in r²SCAN, it missed 66 measured coefficients by 20 μV/K in the median, and nine in ten by under 70."}, "notes": ["BoltzTraP2 interpolated the bands from 609 k-points that symmetry leaves distinct, and misses further points near the edges by about 1 meV.", "The undoped values hang on the gap, and the coefficient above all on the assumption that electrons and holes have the same relaxation time. At 300 and 600 K they hold only for a perfect crystal, since a real one's defects can outnumber so few carriers. At 300 K the coefficient can be tens of μV/K off, since the sums count no state over 18 kT from the Fermi level.", "Each mass is that of one parabolic band with as many holes and the same conductivity or Seebeck coefficient. Those are of the holes alone, and count the undoped crystal's own among them.", "The values without an axis are for grains of all orientations side by side.", "While one sign of carrier conducts, the coefficient depends on how the relaxation time changes with energy, and not on its length. The second set of values has scattering in proportion to the density of states, which in doped crystals missed measurements by more, nearly always falling short, and sometimes had the wrong sign.", "Doping only moves the Fermi level in the static crystal's bands, which is crude at 10²¹ per cm³. Phonon drag and polarons are left out, and whether the crystal can be so doped or so heated isn't calculated.", "The remaining notes are on the crystal's structure and ground state.", "A real form can lie above another if it is made at high pressure or temperature. DFT can also misrank two forms, as r²SCAN puts rutile above anatase, and hcp Co above bcc."], "caution": "Some of these results are doubtful; see the notes after them.", "values": {"net_doping_per_cm3": [1e+18, 1e+19, 1e+20, 1e+21], "seebeck_coefficient_microvolt_per_K": {"300 K": [330, 155, 66, null], "600 K": [442, 259, 121, null], "900 K": [272, 325, 167, null]}, "seebeck_coefficient_with_scattering_by_density_of_states_microvolt_per_K": {"300 K": [267, 97, 7, null], "600 K": [357, 173, 39, null], "900 K": [198, 226, 75, null]}, "seebeck_coefficient_by_axis_microvolt_per_K": {"a": {"300 K": [330, 154, 64, null], "600 K": [443, 257, 121, null], "900 K": [386, 330, 172, null]}, "b": {"300 K": [327, 150, 66, null], "600 K": [392, 253, 119, null], "900 K": [-306, 264, 164, null]}, "c": {"300 K": [331, 156, 67, null], "600 K": [447, 260, 121, null], "900 K": [445, 330, 165, null]}}, "conductivity_over_relaxation_time_1e18_per_ohm_m_s": {"300 K": [0.22, 2.1, 16, null], "600 K": [0.19, 1.8, 15, null], "900 K": [0.3, 1.6, 14, null]}, "conductivity_over_relaxation_time_by_axis_1e18_per_ohm_m_s": {"a": {"300 K": [0.16, 1.5, 11, null], "600 K": [0.14, 1.3, 11, null], "900 K": [0.19, 1.2, 10, null]}, "b": {"300 K": [0.047, 0.43, 3.1, null], "600 K": [0.04, 0.37, 2.9, null], "900 K": [0.19, 0.33, 2.7, null]}, "c": {"300 K": [0.45, 4.3, 33, null], "600 K": [0.39, 3.7, 31, null], "900 K": [0.51, 3.3, 28, null]}}, "undoped_seebeck_coefficient_microvolt_per_K": {"300 K": 270, "600 K": 126, "900 K": 69}, "undoped_seebeck_coefficient_with_scattering_by_density_of_states_microvolt_per_K": {"300 K": 412, "600 K": 134, "900 K": 31}, "undoped_seebeck_coefficient_by_axis_microvolt_per_K": {"a": {"300 K": 696, "600 K": 389, "900 K": 269}, "b": {"300 K": -843, "600 K": -526, "900 K": -417}, "c": {"300 K": 909, "600 K": 540, "900 K": 409}}, "undoped_conductivity_over_relaxation_time_1e18_per_ohm_m_s": {"300 K": 4e-05, "600 K": 0.022, "900 K": 0.24}, "undoped_conductivity_over_relaxation_time_by_axis_1e18_per_ohm_m_s": {"a": {"300 K": 2.3e-05, "600 K": 0.012, "900 K": 0.13}, "b": {"300 K": 4.1e-05, "600 K": 0.024, "900 K": 0.28}, "c": {"300 K": 5.6e-05, "600 K": 0.03, "900 K": 0.32}}, "undoped_carriers_of_each_sign_per_cm3": {"300 K": 110000000000000.0, "600 K": 7e+16, "900 K": 8.5e+17}, "fermi_level_below_the_valence_band_top_eV": {"300 K": [-0.03, 0.05, 0.2, null], "600 K": [-0.13, 0.0, 0.18, null], "900 K": [-0.23, -0.08, 0.14, null]}, "conductivity_mass_in_electron_masses": {"300 K": [0.13, 0.14, 0.18, null], "600 K": [0.15, 0.16, 0.19, null], "900 K": [0.18, 0.18, 0.21, null]}, "seebeck_mass_in_electron_masses": {"300 K": [0.28, 0.3, 0.49, null], "600 K": [0.35, 0.37, 0.49, null], "900 K": [0.43, 0.44, 0.51, null]}, "highest_power_factor_over_relaxation_time_1e10_W_per_m_K2_s": {"300 K": 7.1, "600 K": 22, "900 K": 41}, "doping_at_that_power_factor_per_cm3": {"300 K": 1e+20, "600 K": 2e+20, "900 K": 2e+20}, "seebeck_coefficient_at_that_power_factor_microvolt_per_K": {"300 K": 62, "600 K": 102, "900 K": 126}, "with_a_coefficient_of_at_least_100_microvolt_per_K": {"highest_power_factor_over_relaxation_time_1e10_W_per_m_K2_s": {"300 K": 5.3}, "doping_at_that_power_factor_per_cm3": {"300 K": 3e+19}, "seebeck_coefficient_at_that_power_factor_microvolt_per_K": {"300 K": 101}}, "gap_of_these_bands_eV": 0.55}, "structure": {"cell": {"a": 4.062, "b": 11.565, "c": 4.063}, "sites": [["Sn", "4c", 0, 0.1251, 0.25], ["S", "4c", 0, 0.3476, 0.25]], "relaxed_in": "r²SCAN+rVV10", "starting_structure": "a calculated one from the Materials Project"}, "ground_state": {"method": "r²SCAN+rVV10", "program": "dft", "energy_above_hull_meV_per_atom": 23, "magnetic_order": "none"}, "notes_on_the_results": {"notes": ["The bands are r²SCAN's, corrected by a fit to HSE06's own levels at 66 k-points. Near the edges the fit misses a point that is left out of it by about 3 meV, on average.", "The bands have a gap of 0.55 eV, against a gap of 0.31 eV in r²SCAN with spin–orbit coupling.", "Within 0.3 eV of their top, the valence bands have maxima at a point near k = (0.42, 1, 0) (2 valleys) and at a point near k = (0, 1, 0.32) (2 valleys, 0.18 eV lower). Here k is in the reciprocal axes of the conventional cell. Valleys with a barrier of under 15 meV between them count as one.", "The undoped crystal's own electrons and holes change the coefficient by 10 μV/K or more up to 10¹⁸ per cm³ at 900 K, and the second set's often at heavier doping and lower temperature too. Those values hang on the gap, and on giving electrons and holes the same relaxation time.", "A null Seebeck coefficient at one doping is where the Fermi level would lie over 0.5 eV beyond the gap, which wasn't calculated.", "The highest power factor is sought among the dopings of 10¹⁷ to 10²¹ per cm³ that give the coefficient the carriers' own sign, and leave the Fermi level within 0.5 eV of the gap. At 300 K its coefficient is under 100 μV/K in size, so the carriers' own conduction of heat would leave a poor thermoelectric.", "The remaining notes are on the crystal's structure and ground state.", "The crystal lies 23 meV per atom above another structure of this formula, a measured one (COD 8104281) in space group Pnma.", "In r²SCAN+rVV10, a gap as narrow as this crystal's is often half the real one, or less."]}, "run_times": {"this_property": ["r²SCAN single point, 2 runs (4 atoms): 3 s (120 k-points) and 7 s (400 k-points) on 4 vCPUs (AMD EPYC).", "r²SCAN single point with band energies, 4 runs (4 atoms, 240 k-points): from 5 s (bands at 10 k-points) to 8 s (bands at 239 k-points) on 4 vCPUs (AMD EPYC), summing to 25 s.", "r²SCAN+SOC single point with band energies, 4 runs (4 atoms, 200 k-points): from 7 s (bands at 84 k-points) to 12 s (bands at 225 k-points) on 16 vCPUs, summing to 37 s.", "r²SCAN+SOC single point with band energies, 4 runs (4 atoms, 200 k-points): from 8 s (bands at 18 k-points) to 11 s (bands at 25 k-points) on 4 vCPUs (AMD EPYC), summing to 40 s.", "Gaussian-process model of a hybrid's correction to the bands, 3 runs: 1 to 2 s each on 4 vCPUs (AMD EPYC), summing to 4 s.", "HSE06+SOC single point with band energies, 2 runs (4 atoms, 75 k-points, light settings): 38 s (bands at 28 k-points) and 51 s (bands at 20 k-points) on 16 vCPUs.", "BoltzTraP2, band interpolation and Boltzmann transport (4 atoms, 4 bands, 609 irreducible k-points): 34 s on 4 vCPUs (AMD EPYC).", "BoltzTraP2, band interpolation and search for valleys (4 atoms, 4 bands, 609 irreducible k-points): 30 s on 4 vCPUs (AMD EPYC).", "Together these used 43 vCPU-minutes."]}}